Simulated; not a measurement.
{"formula": "Li6CuB4O10", "space_group": "P1", "property": "surface energy and band edges", "of": {"face": "(0 1 0)", "terminations": ["half a plane of Li, with O at 0.54 Å beneath it as cut", "half a plane of Li, with O at 0.73 Å beneath it as cut"]}, "method": {"name": "r²SCAN on a slab", "program": "dft"}, "notes": ["The cut leaves half of one plane on each side, and a face that ends in a whole plane can have very different values.", "The cut breaks 18.7 Li–O (1.87 to 2.12 Å) bonds per nm², for the two new faces together.", "The slab's two sides differ, so its energy and stress are their means, and any pair of numbers is in the order of the terminations.", "The slab is bare and stoichiometric. A learned potential (PET-OMat) chose its cut.", "The remaining notes are on the crystal's structure and ground state.", "A real form can lie above another if it is made at high pressure or temperature. DFT can also misrank two forms, as r²SCAN puts rutile above anatase, and hcp Co above bcc.", "r²SCAN can choose the wrong magnetic order, or give one to a crystal that really has none."], "caution": "Some of these results are doubtful; see the notes after them.", "values": {"mean_surface_energy_J_per_m2": null, "ionisation_energy_eV": null, "electron_affinity_eV": null}, "structure": {"cell": {"a": 4.689, "b": 6.274, "c": 7.202, "alpha": 80.88, "beta": 71.39, "gamma": 76.6}, "sites": [["Li", "1a", 0, 0, 0], ["Li", "1a", 0.0281, 0.5998, 0.1906], ["Li", "1a", 0.0776, 0.4661, 0.904], ["Li", "1a", 0.5846, 0.2615, 0.8425], ["Li", "1a", 0.6532, 0.7758, 0.7819], ["Li", "1a", 0.8766, 0.4643, 0.5646], ["Cu", "1a", 0.8843, 0.9554, 0.4025], ["B", "1a", 0.2666, 0.1688, 0.6193], ["B", "1a", 0.353, 0.6477, 0.5507], ["B", "1a", 0.4153, 0.239, 0.2398], ["B", "1a", 0.5209, 0.7458, 0.178], ["O", "1a", 0.0229, 0.2285, 0.7775], ["O", "1a", 0.0476, 0.7188, 0.5718], ["O", "1a", 0.2108, 0.2489, 0.436], ["O", "1a", 0.2314, 0.8384, 0.1726], ["O", "1a", 0.3036, 0.3464, 0.0934], ["O", "1a", 0.4602, 0.5532, 0.7036], ["O", "1a", 0.5425, 0.0529, 0.6357], ["O", "1a", 0.5765, 0.6592, 0.3631], ["O", "1a", 0.7059, 0.128, 0.2134], ["O", "1a", 0.7723, 0.7213, 0.019]], "relaxed_in": "r²SCAN", "starting_structure": "a measured one from the Crystallography Open Database", "slab": {"atoms": 63, "thickness_A": 18.2, "surface_cell": {"a": 4.69, "b": 7.2, "gamma": 108.6}}}, "ground_state": {"method": "r²SCAN", "program": "dft", "energy_above_hull_meV_per_atom": 43, "magnetic_order": "ferromagnetic", "kind_of_order_is_decided_in_this_method": false}, "notes_on_the_results": {"notes": ["As cut, the slab has an electric field inside, from a polar cut or from charge that passes between its sides, and it wasn't relaxed. Another termination of this face needn't have one. Such a field tilts a slab's levels, and makes its energy depend on its thickness. So its figures are unreliable, and none is given as a value.", "The remaining notes are on the crystal's structure and ground state.", "The crystal's relaxation moved far from the starting structure.", "Another structure of this formula, one from the Materials Project in space group P-1, lies 32 meV per atom below the crystal.", "The magnetic order is undecided, since the lowest states are too close to rank with confidence.", "Without a U, the gap in r²SCAN of a compound with moments on an open d shell can be several times too narrow."], "on_the_method": {"known_error": "None applies, since it gives no value."}}, "run_times": {"this_property": ["The learned potential PET-OMat, first guess at the structure, which DFT may not use (21 atoms): 20 s on 4 vCPUs (AMD EPYC).", "The learned potential PET-OMat, screening and relaxations of candidate slabs, 4 runs: from 2.9 min (at most 96 atoms, 1 face) to 13 min (at most 96 atoms, 14 faces) on 16 vCPUs (AMD EPYC), summing to 31 min.", "r²SCAN single point, 12 runs (spin-polarised): from 12 s (21 atoms, 54 k-points) to 19 min (126 atoms, 48 k-points, cell with vacuum) on 16 vCPUs, summing to 47 min.", "r²SCAN single point with band energies (21 atoms, 45 k-points, bands at 1 k-point, spin-polarised): 5 s on 16 vCPUs (AMD EPYC).", "HSE06 single point with band energies (21 atoms, 45 k-points, bands at 7 k-points, spin-polarised): 83 s on 16 vCPUs (Intel Xeon).", "Together these used 21 vCPU-hours.", "These runs were for 4 cuts of its faces together."]}}